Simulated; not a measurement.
{"formula": "C14H16CoN6O4S2", "space_group": "P-1", "property": "Bader charges", "method": {"name": "r²SCAN+rVV10, with Bader's analysis of the density", "program": "our DFT code", "known_error": "In our tests on over 100 crystals, our DFT code's and VASP's mean charges of an element differed by 0.01 e in the median, and by about 0.3 e at most, in perchlorates, where our DFT code's match a calculation with all the electrons."}, "notes": ["Sites are numbered by element in the order of the structure's list, and are given only where an element's atoms differ by 0.05 e or more.", "A Bader charge is not an oxidation state: in a salt it's usually smaller, and in an alloy it also counts how the atoms share the space.", "Our own script averages the atoms' charges, and gives any maximum of the density on a bond between two like atoms of a non-metal or metalloid to those atoms.", "The remaining notes are on the crystal's structure and ground state.", "Without a U, the gap in r²SCAN+rVV10 of a compound with moments on an open d shell can be several times too narrow.", "r²SCAN+rVV10 can choose the wrong magnetic order, or give one to a crystal that really has none."], "caution": "The crystal's structure or ground state is in some doubt; see the notes after the results.", "values": {"mean_charges_e": {"Co": 1.44, "C": 0.45, "O": -1.25, "N": -1.35, "H": 0.32, "S": 0.12}, "charges_of_unlike_sites_e": {"C1": -0.02, "C2": 0.55, "C3": 1.57, "C4": -0.01, "C5": 0.54, "C6": -0.01, "C7": 0.54, "N1": -1.33, "N2": -1.3, "N3": -1.42, "H1": 0.65, "H2": 0.59, "H3": 0.1, "H4": 0.09, "H5": 0.47, "H6": 0.09, "H7": 0.46, "H8": 0.1}, "mean_basin_volumes_Å3": {"Co": 9.0, "C": 9.7, "O": 17.1, "N": 15.7, "H": 4.3, "S": 30.4}}, "structure": {"cell": {"a": 7.406, "b": 7.944, "c": 8.898, "alpha": 73.88, "beta": 70.25, "gamma": 65.64}, "sites": [["Co", "1a", 0, 0, 0], ["C", "2i", 0.0041, 0.2527, 0.3778], ["C", "2i", 0.0455, 0.1793, 0.2399], ["C", "2i", 0.1537, 0.3167, 0.4021], ["C", "2i", 0.1759, 0.7443, 0.5027], ["C", "2i", 0.2569, 0.8769, 0.6706], ["C", "2i", 0.31, 0.8076, 0.5284], ["C", "2i", 0.4337, 0.7656, 0.0701], ["O", "2i", 0.0521, 0.2401, 0.8587], ["O", "2i", 0.17, 0.3048, 0.5391], ["N", "2i", 0.081, 0.886, 0.7837], ["N", "2i", 0.2728, 0.3818, 0.2689], ["N", "2i", 0.2961, 0.8832, 0.0225], ["H", "2i", 0.0735, 0.2577, 0.7409], ["H", "2i", 0.1628, 0.2679, 0.8709], ["H", "2i", 0.188, 0.1657, 0.1469], ["H", "2i", 0.2096, 0.6923, 0.3923], ["H", "2i", 0.2473, 0.4122, 0.1578], ["H", "2i", 0.3566, 0.9277, 0.6966], ["H", "2i", 0.3805, 0.4232, 0.2782], ["H", "2i", 0.4549, 0.8015, 0.4408], ["S", "2i", 0.3769, 0.4019, 0.8642]], "relaxed_in": "r²SCAN+rVV10", "starting_structure": "a measured one from the Crystallography Open Database"}, "ground_state": {"method": "r²SCAN+rVV10", "program": "our DFT code", "energy_above_hull_meV_per_atom": 189, "magnetic_order": "ferromagnetic", "kind_of_order_is_decided_in_this_method": false}, "notes_on_the_results": {"notes": ["The remaining notes are on the crystal's structure and ground state.", "The magnetic order is undecided, since the lowest states are too close to rank with confidence. The spins lie 7.4 Å or more apart and hardly couple, so they would be paramagnetic at all but the lowest temperatures."]}, "run_times": {"this_property": ["Our DFT code, r²SCAN+rVV10 single point with Bader charges (43 atoms, 120 k-points, spin-polarised): 2.1 min on 16 vCPUs (AMD EPYC)."]}}